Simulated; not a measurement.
{"formula": "CdZnSe2", "space_group": "Cm", "property": "band gap under pressure", "method": {"name": "r²SCAN+rVV10, from cells of slightly less and more volume with the shape and atoms relaxed, at 0 K", "program": "dft", "known_error": "In our tests of r²SCAN on nine mostly stiff crystals without moments, the gap's dE/d ln V was on average 1.0 eV from the measured one and its dE/dP 7 meV per GPa, though a soft crystal's error per GPa can be many times that."}, "notes": ["The remaining notes are on the crystal's structure and ground state.", "The gap in r²SCAN+rVV10 is typically 20 to 30% too narrow, by our tests."], "structure": {"cell": {"a": 13.726, "b": 4.123, "c": 7.23, "beta": 99.62}, "sites": [["Cd", "2a", 0, 0, 0], ["Cd", "2a", 0.2438, 0, 0.7335], ["Zn", "2a", 0.4926, 0, 0.484], ["Zn", "2a", 0.7485, 0, 0.2447], ["Se", "2a", 0.1949, 0, 0.0709], ["Se", "2a", 0.4381, 0, 0.7878], ["Se", "2a", 0.6731, 0, 0.5285], ["Se", "2a", 0.9295, 0, 0.3179]], "relaxed_in": "r²SCAN+rVV10", "starting_structure": "a calculated one from the Alexandria database"}, "values": {"gap_slope_with_pressure_meV_per_GPa": 47.5, "gap_slope_with_log_volume_eV": -2.87, "least_direct_gap_slope_with_log_volume_eV": -2.87, "hydrostatic_bulk_modulus_GPa": 60.4}, "ground_state": {"method": "r²SCAN+rVV10", "program": "dft", "energy_above_hull_meV_per_atom": 10, "band_gap_eV": 1.31, "magnetic_order": "none"}, "notes_on_the_results": {"notes": ["With 2% less and more volume (steps of 0.02 in ln V), and the shape and atoms relaxed, the pressure changes by +1.26 and −1.15 GPa, which is a bulk modulus of 60.4 GPa. Each 1% of volume changes a by 0.34%, b by 0.37% and c by 0.30%, and the angles too.", "The r²SCAN+rVV10 gap changes by +58 meV when squeezed and by −57 meV when stretched, so dE/d ln V is −2.87 eV and dE/dP is 47.5 meV per GPa.", "The gap stays direct, so the least direct gap has nearly the same slope.", "The remaining notes are on the crystal's structure and ground state.", "Another structure of this formula, one built by analogy in space group I-42d, lies 5 meV per atom below the crystal."]}, "run_times": {"this_property": ["r²SCAN+rVV10 relaxation in a fixed cell, 7 runs (8 atoms, 200 k-points): from 12 s (1 step) to 23 s (4 steps) on 16 vCPUs (AMD EPYC), summing to 2.2 min.", "r²SCAN+rVV10 single point with band energies, 3 runs (8 atoms, bands at 53 k-points): from 14 s to 15 s (both of those: 48 k-points) on 4 vCPUs (AMD EPYC), summing to 44 s.", "Together these used 38 vCPU-minutes."]}}